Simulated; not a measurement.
{"formula": "SrLaIn2", "space_group": "Pmmm", "property": "electric field gradients and quadrupole couplings", "method": {"name": "r²SCAN", "program": "dft", "known_error": "In our tests on 74 crystals, 83 quadrupole couplings of various elements lay typically 10% from the measured ones, and within 25% four times in five, though small ones can be far off."}, "notes": ["The gradients are for atoms at rest. Vzz is the tensor's principal value of largest size. A coupling is the size of eQVzz/h, for the isotope's tabulated quadrupole moment Q (Stone, IAEA, INDC(NDS)-0833, 2021).", "Spin–orbit coupling is left out, which can move the gradients at and beside In. In our tests it moved some heavy elements' by next to nothing, and Bi's in Bi₂Se₃ by over half."], "caution": "Some of these results are doubtful; see the notes after them.", "values": {"sites": {"Sr": {"Vzz_1e21_V_per_m2": 1.83, "asymmetry": 0.9, "isotope": "87Sr", "quadrupole_coupling_size_MHz": 13.5, "highest_NQR_line_MHz": 2.09}, "La": {"Vzz_1e21_V_per_m2": 6.91, "asymmetry": 0.96, "isotope": "139La", "quadrupole_coupling_size_MHz": 34.4, "highest_NQR_line_MHz": 6.64}, "In": {"Vzz_1e21_V_per_m2": -14.6, "asymmetry": 0.07, "Vzz_axis": "along b", "isotope": "115In", "quadrupole_coupling_size_MHz": 272, "highest_NQR_line_MHz": 45.4}}}, "structure": {"cell": {"a": 3.69, "b": 4.668, "c": 7.425}, "sites": [["Sr", "1a", 0, 0, 0], ["La", "1c", 0, 0, 0.5], ["In", "2t", 0.5, 0.5, 0.2723]], "relaxed_in": "r²SCAN", "starting_structure": "a calculated one from the Alexandria database"}, "ground_state": {"method": "r²SCAN", "program": "dft", "energy_above_hull_meV_per_atom": 43, "magnetic_order": "none"}, "notes_on_the_results": {"notes": ["By Löwdin's projections, In's p orbital along the axis of Vzz holds 0.86 electrons, and the two across it 0.65 each on average. These counts move charge from anions to cations, so they compare only between sites with like neighbours, and to about 0.03 electron. In our tests such counts followed large changes of a gradient, but not always those of about 10%.", "At Sr and La, a coarser mesh of k-points may change the gradient by up to a quarter, or by 0.04 × 10²¹ V/m² where it is small.", "Where the asymmetry is near 1, Vzz's sign and axis say little.", "The remaining notes are on the crystal's structure and ground state.", "Started from a learned potential's guess instead, DFT relaxes the crystal into another form, with space group P4/mmm and 32.15 Å³ per atom, which is 15 meV per atom lower.", "Another structure of this formula, one built by analogy with a form of SrLaGa₂, in space group P2_1/m, lies 36 meV per atom below the crystal."]}, "run_times": {"this_property": ["r²SCAN single point with electric field gradients, 2 runs (4 atoms): 6 s (3,120 k-points) and 30 s (7,744 k-points) on 16 vCPUs.", "r²SCAN single point (4 atoms, 1,694 k-points): 32 s on 4 vCPUs (Intel Xeon).", "Together these used 12 vCPU-minutes."]}}